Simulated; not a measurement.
{"formula": "Ba3Zr2S7", "space_group": "P4_2/mnm", "property": "effective masses", "method": {"name": "r²SCAN+rVV10 without spin–orbit coupling or phonons, as the bare bands' conductivity masses, averaged over each edge's carriers at 300 K", "program": "The DFT code and BoltzTraP2 26.3.1", "known_error": "We have no test on bands as narrow as its holes', whose masses depend strongly on the functional, and whose real carriers often hop as small polarons, while in our tests the electrons' masses of 12 semiconductors were 8% off HSE06's."}, "notes": ["A carrier's mass is the harmonic mean over directions.", "The distance to the next band is the least at one k-point, among the states within 0.1 eV of the edge.", "Spin–orbit coupling splits a degenerate valence top, and can make the holes' density-of-states mass lighter."], "caution": "Some of these results are doubtful; see the notes after them.", "values": {"electron_mass_mₑ": 0.35, "electron_masses_by_direction_mₑ": {"in the ab plane": 0.24, "along c": 40}, "electron_density_of_states_mass_mₑ": 0.91, "effective_density_of_conduction_states_at_300_K_per_cm3": 2.2e+19, "conduction_bottom_at": "Γ", "distance_to_the_next_conduction_band_eV": 0.0, "hole_mass_mₑ": 4.2, "hole_masses_by_direction_mₑ": {"in the ab plane": 2.9, "along c": 36}, "hole_density_of_states_mass_mₑ": 5.5, "effective_density_of_valence_states_at_300_K_per_cm3": 3.3e+20, "valence_top_at": "M", "distance_to_the_next_valence_band_eV": 0.0}, "structure": {"cell": {"a": 7.094, "c": 25.373}, "sites": [["Ba", "4f", 0.2455, 0.2455, 0], ["Ba", "8j", 0.2624, 0.2624, 0.1813], ["Zr", "8j", 0.2506, 0.2506, 0.4002], ["S", "4e", 0, 0, 0.1111], ["S", "4e", 0, 0, 0.4176], ["S", "4g", 0.2087, 0.7913, 0], ["S", "8h", 0, 0.5, 0.0956], ["S", "8j", 0.2174, 0.2174, 0.3019]], "relaxed_in": "r²SCAN+rVV10", "starting_structure": "a measured one from the Crystallography Open Database"}, "ground_state": {"method": "r²SCAN+rVV10", "program": "dft", "energy_above_hull_meV_per_atom": 0, "magnetic_order": "none"}, "notes_on_the_results": {"notes": ["Two bands meet at the valence top, to within 5 meV.", "HSE06 puts the conduction bottom at Z, so the electrons' masses may differ from these.", "The remaining notes are on the crystal's structure and ground state.", "At its size, the gap in r²SCAN+rVV10 is typically 20 to 40% too narrow, by our tests, and can be under half the real one."]}, "run_times": {"this_property": ["r²SCAN+rVV10 single point with band energies, 7 runs (48 atoms, 16 k-points): from 11 s (bands at 1 k-point) to 2.5 min (bands at 320 k-points) on 16 vCPUs (AMD EPYC), summing to 9.6 min.", "BoltzTraP2, band interpolation and Boltzmann transport (48 atoms, 18 bands, 275 irreducible k-points): 5 s on 4 vCPUs (AMD EPYC).", "Together these used 2.6 vCPU-hours."]}}